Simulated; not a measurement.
{"title": "A matched pair for the selective deposition of Ru: RuCpEt(CO)₂, with no inhibitor, on Ru(0001) and on SiO₂", "precursor": "RuCpEt(CO)₂ [dicarbonyl(cyclopentadienyl)(ethyl)ruthenium]", "co-reactant": "H₂ [hydrogen]", "series": ["Selective deposition: RuCpEt(CO)₂ [dicarbonyl(cyclopentadienyl)(ethyl)ruthenium], with no inhibitor, on two surfaces. The first is each member in turn, and the second is amorphous SiO₂ with 4.1 OH per nm²", "Selective deposition: each precursor, with no inhibitor, on two surfaces. The first is bare Ru(0001), and the second is amorphous SiO₂ with 4.1 OH per nm²", "Selective deposition: RuCpEt(CO)₂ [dicarbonyl(cyclopentadienyl)(ethyl)ruthenium], with no inhibitor, on two surfaces. The first is bare Ru(0001), and the second is each member in turn"], "method": "Plane-wave PAW DFT, on periodic slabs. Learned potentials quenched any glass and proposed the poses and paths, and r²SCAN+rVV10 refined the lowest, so it gives the structures, bond lengths and charges. The other functionals' energies are single points on those structures, with hybrids only where the slab has a gap. A lower pose or path may exist, and only a few sorts of first reaction were searched.", "known_errors": "Such calculations failed our test of whether they predict a measured selectivity. A kinetic rule, which we fixed beforehand, turned their energies into a call of growth on one surface, on the other, or with no selectivity. It was right for 22 of 50 published cases (44%), where always saying “no selectivity” is right for 25. Of the 25 selective cases it got 6 and had 3 backwards, and it called 9 of the other 25 selective. Where all the functionals agreed it was right for 19 of 38. On 24 further cases it got 11, as does that same guess. This tests the slabs, the energies and that rule together, and says nothing of any one energy's accuracy. The simpler comparisons of rates that are given here weren't tested themselves, and neither they nor the methods' agreement should be read as a forecast of whether or where a film grows. Each surface is one small, ideal patch, which is taken to stay as it is. A rate is that of the most reactive site that was found, however scarce, so a face with few such sites can seem as reactive as one with many. Steps, grain boundaries, dirt, later reactions, the precursor's decomposition in the gas and the growth of nuclei are left out, so a ratio of first steps' rates isn't a film's selectivity. This method's transition states missed our check against measurements: r²SCAN+rVV10 put 18 of 19, mostly of small molecules on silicon and metals, lower against the gas than experiments do, and was off by 0.38 eV on average (76% of their mean size, or 3.7 decades in a rate at 250 °C), and rev-vdW-DF2 by 0.30 eV (59%). A second check judged r²SCAN+rVV10's mean errors by pass marks that we fixed beforehand. Its measurements are mostly of small molecules, and its desorptions mostly of weakly bound ones, near 200 K. The 55 free-energy barriers to desorption from metals were 22% off, mostly too high, which passes, but is no better than guessing one value for all (rev-vdW-DF2 was 30% off, mostly too low, and misses). Without Au and Ag r²SCAN+rVV10's error is 32%, which would miss. The 31 on bare oxides and graphite were 18% off, which passes (rev-vdW-DF2 was 29% off, and misses). The 20 prefactors of desorption were 1.5 decades off, mostly too high, which only just passes, but is no better than guessing one value for all. The 16 free-energy barriers to a first reaction on metals were 26% off, mostly too low, which misses (rev-vdW-DF2 was 26% off, mostly too low, and misses). The 14 free-energy barriers to a layer's decomposition on metals were 51% off, mostly too high, which misses, and is no better than guessing one value for all (rev-vdW-DF2 was 50% off, and misses). The worst was four times too high, in a perfect layer that left its fragments no free site, and 3 more layers gave no value. The 10 chances that a precursor reacts at a collision were 4.2 decades off, too high in 8, which misses, and is no better than guessing one value for all (rev-vdW-DF2 was 4.0 decades off, too high in 8, and misses). About half of those references are our estimates from the dose that saturates a face, whereas the calculation is for its best site. The 12 chances that H₂ or CH₄ reacts at a collision with a metal were 1.6 decades off, too high in 12, which passes (rev-vdW-DF2 was 1.0 decades off, too high in 10, and passes). The 43 full layers' densities were 27% off, which misses. On metals the outcome was right for 42 of 43 molecules that react on heating, and 18 of 27 that leave whole, which misses. Another 5 of its slowest cases hadn't ended. No rate was checked for a precursor of Mo, Ru or Hf, on a native oxide, or for any precursor on a layer. The SiO₂ slab isn't in its lowest form. The values here count from the slab as it was prepared, unless they say otherwise.", "definitions": "Energies are electronic ones, in eV, with no zero-point term. A binding energy, a top and a reaction energy count from the surface and the molecule apart, and are negative where they lie lower. A reaction's top is its highest saddle, or what stands in for one, and its products may lie higher still. Its barrier is that top above the whole molecule's bound state, as it's given. No barrier was searched between that state and the gas or a path's start, so the desorption barrier is taken as the binding's size. A reaction's values are those of the site where its path was followed, and its product may lie lower at another. A table of the fastest reaction's rates takes each method's own fastest at each temperature. A star marks what is bound to the surface, and ·H a molecule or ligand that has taken up a hydrogen.", "rates": {"about": "Rates are by transition-state theory, from each named method's energies on r²SCAN+rVV10's structures, with a value for each temperature. The spread is the range of the methods' logarithms. rev-vdW-DF2 and optB88-vdW are close kin, so their agreement shows little. Gases are ideal, with their translation, rigid rotation, symmetry number and spin. Calculated vibrations are r²SCAN+rVV10's harmonic ones, of the whole molecule and of the surface's light atoms that it engages. A small imaginary one counts as real, and any under 50 cm⁻¹ is raised to that. Estimated vibrations come from a rule of ours, which turns a gas's rigid motions into soft vibrations and is fitted to calculated ones, so their prefactors are only typical ones. On 919 calculated states, most of them outside that fit, it misses the free energy's thermal part by 12% on average (about 13-fold in a rate at 280 °C), and by far more with bulky ligands, so it's shifted to match a like calculated state where there is one. Where H₂ meets a precursor's fragment, the estimate for a top or an added product is instead the median of the like calculated ones, which misses those by 7% on average. Every site is taken to cover 0.2 nm², to match the calculated one, to ignore its neighbours and to trap each molecule that strikes it while it's empty. Desorption follows from that by detailed balance. “At once” marks a constant over kT/h, about 10¹³ s⁻¹, where this theory fails and no spread is given. A reaction's rate is how fast an unreacted site is converted for good, if that were its only reaction. A product can fall back until its by-product leaves, or until a further step uses it up, which is assumed to take a second. Only the time that a site spends unreacted is counted, so a rate can exceed that step's. An H atom that splits off an arriving molecule on a metal is assumed not to return. The rate includes the wait for a molecule, so it can't exceed the collisions, and methods that all reach that limit may still differ on the barrier. Tunnelling, other conformers and a weakly bound molecule's free gliding are left out, so the spread isn't the whole error. These are single steps on an ideal face, and not rates of growth.", "celsius": [150, 250, 350], "pressures_Pa": {"precursor": 10, "co-reactant": 100}}, "surfaces": {"Ru(0001)": {"is": "bare Ru(0001)", "work_function_eV": {"r²SCAN+rVV10": 5.15}}, "SiO₂": {"is": "amorphous SiO₂ with 4.1 OH per nm²", "note": "This is one patch of 1.5 nm² of one glass, whose sites differ from each other and from other patches'. It has strained small rings, and hollows about 5 Å deep.", "slab's_band_edges_from_the_vacuum_eV": {"r²SCAN+rVV10": {"highest_filled": -8.15, "lowest_empty": -1.93}, "HSE06-D3(BJ)": {"highest_filled": -9.09, "lowest_empty": -1.75}}}}, "precursor_on_the_clean_surfaces": {"Ru(0001)": {"cell": "1.01 nm², 64 atoms before the gas, 3×3 k-points and 540 eV", "whole_molecule": {"held_by": "5 bonds between its C and the face's Ru, 2 bonds between its O and the face's Ru and 3 bonds between its Ru and the face's Ru", "shortest_distances_Å": {"its C to the face's Ru": 2.04, "its O to the face's Ru": 2.13, "its Ru to the face's Ru": 2.79}, "its_most_stretched_bond": "C–O, by 9%", "bader_charge_of_the_bound_molecule_e": -0.93, "binding_energy_eV": {"r²SCAN+rVV10": -3.23, "rev-vdW-DF2": -2.72, "optB88-vdW": -2.55, "spread": "0.68 eV (21%)"}, "vibrations": "calculated", "desorption": {"log10_prefactor_per_second_at_250_C": 19.8, "log10_rate_constant_per_second": {"r²SCAN+rVV10": [-18.4, -11.1, -6.1], "rev-vdW-DF2": [-12.3, -6.1, -2.0], "optB88-vdW": [-10.3, -4.5, -0.6], "spread": [8.1, 6.6, 5.5]}}}, "fastest_reaction_by_r²SCAN+rVV10_at_250_C": {"equation": "RuCpEt(CO)₂ → C₉H₉O₂Ru* + H*, by C–H scission", "doubts": ["Some of these results are doubtful; see the notes after them."], "sort": "scission of one of its C–H bonds", "lengths_at_its_top_Å": {"C–H, parting": 1.43}, "bader_charge_of_the_gas's_atoms_at_its_end_e": -1.42, "barrier_eV": {"r²SCAN+rVV10": 0.19, "rev-vdW-DF2": 0.19, "optB88-vdW": 0.32, "spread": "0.13 eV (68%)"}, "top_eV": {"r²SCAN+rVV10": -3.04, "rev-vdW-DF2": -2.52, "optB88-vdW": -2.23, "spread": "0.81 eV (27%)"}, "reaction_energy_eV": {"r²SCAN+rVV10": -3.64, "rev-vdW-DF2": -3.07, "optB88-vdW": -2.77, "spread": "0.87 eV (24%)"}, "vibrations": "calculated and estimated", "log10_prefactor_per_second_at_250_C": 12.9, "notes_on_the_results": {"doubts": ["Another proposed path, which might be lower, came to nothing in DFT."]}}, "log10_rate_of_the_fastest_reaction_per_site_per_second": {"r²SCAN+rVV10": [4.2, 4.2, 4.1], "rev-vdW-DF2": [4.2, 4.2, 4.1], "optB88-vdW": [4.2, 4.2, 4.1], "spread": [0.0, 0.0, 0.0]}, "other_reactions": [{"equation": "RuCpEt(CO)₂ → Ru(C₅H₅)Et(CO)* + CO*", "doubts": ["Some of these results are doubtful; see the notes after them."], "r²SCAN+rVV10": {"top_eV": -3.17, "reaction_energy_eV": -3.89}, "notes_on_the_results": {"doubts": ["Its reaction energy is that of a lower form of the product, to which no way was calculated."]}}]}, "SiO₂": {"cell": "1.45 nm², 101 atoms before the gas, 1×1 k-points and 540 eV", "doubts": ["Some of these results are doubtful; see the notes after them."], "whole_molecule": {"held_by": "2 hydrogen bonds between its O and the face's H", "shortest_distances_Å": {"its O to the face's H": 1.78}, "bader_charge_of_the_bound_molecule_e": 0.03, "binding_energy_eV": {"r²SCAN+rVV10": -1.08, "rev-vdW-DF2": -0.96, "optB88-vdW": -1.32, "HSE06-D3(BJ)": -1.16, "ωB97M-V": -1.03, "spread": "0.36 eV (33%)"}, "vibrations": "calculated", "desorption": {"log10_prefactor_per_second_at_250_C": 19.2, "log10_rate_constant_per_second": {"r²SCAN+rVV10": [7.8, 10.0, 11.4], "rev-vdW-DF2": [9.1, 11.1, 12.4], "optB88-vdW": [4.9, 7.6, 9.5], "HSE06-D3(BJ)": [6.8, 9.2, 10.8], "ωB97M-V": [8.3, 10.4, 11.8], "spread": [4.2, 3.5, 2.9]}}}, "fastest_reaction_by_r²SCAN+rVV10_at_250_C": {"equation": "O–H* + RuCpEt(CO)₂ → O–Ru(C₅H₅)(CO)₂* + C₂H₆", "doubts": ["Its top is the highest structure on the lowest way through all that DFT's search calculated, and may be no true saddle.", "Some of these results are doubtful; see the notes after them."], "sort": "exchange of its Et with the face's O–H", "lengths_at_its_top_Å": {"O–H, parting": 1.42, "Ru–C, parting": 2.34, "H–C, forming": 1.39, "Ru–O, forming": 3.1}, "barrier_eV": {"r²SCAN+rVV10": 1.19, "rev-vdW-DF2": 1.11, "optB88-vdW": 1.16, "HSE06-D3(BJ)": 1.22, "ωB97M-V": 1.09, "spread": "0.13 eV (11%)"}, "top_eV": {"r²SCAN+rVV10": 0.11, "rev-vdW-DF2": 0.14, "optB88-vdW": -0.16, "HSE06-D3(BJ)": 0.06, "ωB97M-V": 0.06, "spread": "0.30 eV (273%)"}, "reaction_energy_with_the_by_product_in_the_gas_eV": {"r²SCAN+rVV10": -1.17, "rev-vdW-DF2": -1.12, "optB88-vdW": -1.42, "HSE06-D3(BJ)": -1.27, "ωB97M-V": -1.4, "spread": "0.30 eV (26%)"}, "desorption_barrier_of_the_by_product_eV": {"r²SCAN+rVV10": 0.19, "rev-vdW-DF2": 0.16, "optB88-vdW": 0.24, "HSE06-D3(BJ)": 0.19, "ωB97M-V": 0.19, "spread": "0.08 eV (42%)"}, "vibrations": "calculated", "log10_prefactor_per_second_at_250_C": 14.1, "notes_on_the_results": {"doubts": ["An approximate top stands in for its transition state, so its rate is rough."]}}, "log10_rate_of_the_fastest_reaction_per_site_per_second": {"r²SCAN+rVV10": [-2.1, -2.0, -1.8], "rev-vdW-DF2": [-2.5, -2.2, -2.0], "optB88-vdW": [1.0, 0.6, 0.4], "HSE06-D3(BJ)": [-1.5, -1.5, -1.4], "ωB97M-V": [-1.5, -1.4, -1.4], "spread": [3.5, 2.8, 2.4]}, "other_reactions": [{"equation": "O–H* + RuCpEt(CO)₂ → O–RuEt(CO)₂* + CpH", "doubts": ["Some of these results are doubtful; see the notes after them."], "r²SCAN+rVV10": {"top_eV": 0.49, "reaction_energy_with_the_by_product_in_the_gas_eV": 1.08, "the_same_with_the_product_settled_to_a_lower_form_which_the_rates_do_not_use_eV": 0.85}, "notes_on_the_results": {"doubts": ["Its rate has the by-product leave before the product takes its settled form, which has more bonds to the face. If the two go together, the reaction may last more readily than its rate says, by up to 2.1 decades in r²SCAN+rVV10 at 250 °C."]}}, {"equation": "RuCpEt(CO)₂ → Ru(C₅H₅)Et(CO)* + CO", "r²SCAN+rVV10": {"top_eV": 1.34, "reaction_energy_with_the_by_product_in_the_gas_eV": 1.46, "the_same_with_the_product_settled_to_a_lower_form_which_the_rates_do_not_use_eV": 1.31}}], "notes_on_the_results": {"doubts": ["D3's coefficients for Ru switch near these structures, by a step of about 0.08 eV for each such atom, so HSE06-D3(BJ)'s values are less sure."]}}}, "co_reactant_on_the_clean_surface": {"Ru(0001)": {"cell": "1.01 nm², 64 atoms before the gas, 3×3 k-points and 510 eV", "doubts": ["Some of these results are doubtful; see the notes after them."], "whole_molecule": {"held_by": "2 bonds between its H and the face's Ru", "shortest_distances_Å": {"its H to the face's Ru": 1.7}, "its_most_stretched_bond": "H–H, by 28%", "bader_charge_of_the_bound_molecule_e": -0.07, "binding_energy_eV": {"r²SCAN+rVV10": -0.68, "rev-vdW-DF2": -0.51, "optB88-vdW": -0.43, "spread": "0.25 eV (37%)"}, "vibrations": "calculated", "desorption": {"log10_prefactor_per_second_at_250_C": 14.7, "log10_rate_constant_per_second": {"r²SCAN+rVV10": [7.1, 8.5, 9.5], "rev-vdW-DF2": [9.1, 10.2, 10.9], "optB88-vdW": [10.1, 11.0, 11.6], "spread": [3.0, 2.5, 2.1]}}}, "fastest_reaction_by_r²SCAN+rVV10_at_250_C": {"equation": "H₂ → H* + H*", "doubts": ["Some of these results are doubtful; see the notes after them."], "sort": "scission of its H–H bond", "lengths_at_its_top_Å": {"H–H, parting": 1.17}, "bader_charge_of_the_gas's_atoms_at_its_end_e": -0.56, "barrier_eV": {"r²SCAN+rVV10": 0.02, "rev-vdW-DF2": 0.03, "optB88-vdW": 0.04, "spread": "0.02 eV"}, "top_eV": {"r²SCAN+rVV10": -0.66, "rev-vdW-DF2": -0.48, "optB88-vdW": -0.38, "spread": "0.28 eV (42%)"}, "reaction_energy_eV": {"r²SCAN+rVV10": -1.38, "rev-vdW-DF2": -1.17, "optB88-vdW": -1.04, "spread": "0.34 eV (25%)"}, "vibrations": "calculated", "notes_on_the_results": {"doubts": ["By r²SCAN+rVV10 at 250 °C its H could return within a second, so its rate holds only if that H is carried off."]}}, "log10_rate_of_the_fastest_reaction_per_site_per_second": {"r²SCAN+rVV10": [6.3, 6.2, 6.2], "rev-vdW-DF2": [6.3, 6.2, 6.2], "optB88-vdW": [6.3, 6.2, 6.2], "spread": [0.0, 0.0, 0.0]}, "notes_on_the_results": {"doubts": ["The bound molecule has a bond far longer than in the gas (H–H, by 28%), so it's only loosely called whole."]}}}, "co_reactant_on_what_the_precursor_leaves_at_250_C": {"SiO₂": {"the_fragment": "It's the product of O–H* + RuCpEt(CO)₂ → O–Ru(C₅H₅)(CO)₂* + C₂H₆. The fragment is taken as given. By r²SCAN+rVV10 at 250 °C and 10 Pa it forms at 10^-2.0 s⁻¹ for each site. That first reaction has doubts of its own. An atom that is called the face's may be the fragment's.", "cell": "1.45 nm², 115 atoms before the gas, 1×1 k-points and 540 eV", "whole_molecule": {"held_by": "no bond or hydrogen bond, going by distances", "shortest_distances_Å": {"its H to the face's H": 2.19}, "bader_charge_of_the_bound_molecule_e": 0.01, "binding_energy_eV": {"r²SCAN+rVV10": -0.1, "rev-vdW-DF2": -0.09, "optB88-vdW": -0.11, "HSE06-D3(BJ)": -0.11, "ωB97M-V": -0.1, "spread": "0.02 eV (20%)"}, "vibrations": "calculated", "desorption": {"log10_rate_constant_per_second": {"r²SCAN+rVV10": ["at once", "at once", "at once"], "rev-vdW-DF2": ["at once", "at once", "at once"], "optB88-vdW": ["at once", "at once", 13.1], "HSE06-D3(BJ)": ["at once", "at once", 13.1], "ωB97M-V": ["at once", "at once", "at once"]}}}, "fastest_reaction_by_r²SCAN+rVV10_at_250_C": {"equation": "Ru(C₅H₅)(CO)₂* + H₂ → RuH(C₅H₅)(CO)₂* + H*, with that H on an atom that held the fragment, and then RuC₇H₆O₂ leaves to the gas", "doubts": ["Some of these results are doubtful; see the notes after them."], "sort": "scission of its H–H bond across the fragment's bond to the face", "lengths_at_its_top_Å": {"H–H, parting": 0.76, "H–O, forming": 2.11, "Ru–H, forming": 2.37}, "barrier_eV": {"r²SCAN+rVV10": 1.15, "rev-vdW-DF2": 1.13, "optB88-vdW": 1.13, "HSE06-D3(BJ)": 1.19, "ωB97M-V": 1.19, "spread": "0.06 eV (5%)"}, "top_eV": {"r²SCAN+rVV10": 1.06, "rev-vdW-DF2": 1.04, "optB88-vdW": 1.02, "HSE06-D3(BJ)": 1.08, "ωB97M-V": 1.09, "spread": "0.07 eV (7%)"}, "reaction_energy_with_the_by_product_in_the_gas_eV": {"r²SCAN+rVV10": 0.25, "rev-vdW-DF2": 0.29, "optB88-vdW": 0.64, "HSE06-D3(BJ)": 0.24, "ωB97M-V": 0.35, "spread": "0.40 eV (160%)"}, "desorption_barrier_of_the_by_product_eV": {"r²SCAN+rVV10": 0.9, "rev-vdW-DF2": 0.83, "optB88-vdW": 1.1, "HSE06-D3(BJ)": 1.02, "ωB97M-V": 0.96, "spread": "0.27 eV (30%)"}, "vibrations": "calculated", "log10_prefactor_per_second_at_250_C": 12.0, "notes_on_the_results": {"doubts": ["Its by-product was taken away and the rest relaxed. A short scan of any bond that held it met nothing harder than the reaction itself, but no saddle was searched for, so the rate is an upper limit."]}}, "log10_rate_of_the_fastest_reaction_per_site_per_second": {"r²SCAN+rVV10": [-8.7, -6.1, -4.4], "rev-vdW-DF2": [-8.5, -6.0, -4.2], "optB88-vdW": [-8.3, -5.8, -4.1], "HSE06-D3(BJ)": [-8.9, -6.3, -4.5], "ωB97M-V": [-9.0, -6.4, -4.6], "spread": [0.7, 0.6, 0.5]}, "other_reactions": [{"equation": "Ru(C₅H₅)(CO)₂* + H₂ → RuH(CO)₂* + CpH", "r²SCAN+rVV10": {"top_eV": 1.81, "reaction_energy_with_the_by_product_in_the_gas_eV": 1.3}, "notes_on_the_results": {"doubts": ["At its path's end the fragment's metal has lost its last bond to the face, which the equation doesn't show."]}}]}}, "comparison": {"about": "These are calculated steps on ideal slabs, and no forecast of whether or where a film grows, even where the methods agree. A rule that we built on such steps called 22 of 50 published cases of selective deposition rightly (44%), where always saying “no selectivity” gets 25. What follows comes from the same states as the rates above. The precursor's uptake is how often an empty site gains it for at least a second. Where the bound molecule stays that long, every collision is assumed to count, less any that a calculated saddle before that state turns back. Otherwise it's the collisions times the chance of its likeliest reaction that leaves its central atom there. It has a range where a product can fall back or carry that atom off, or where the whole molecule, if it ignored its neighbours, would fill most sites but leaves within a second, as the further step that uses that state up takes a second or no time. Where r²SCAN+rVV10 has a by-product leave within that second, its calculated exit is the further step, and gives no range.", "log10_of_the_precursor's_uptake_on_Ru(0001)_over_that_on_SiO₂": {"r²SCAN+rVV10": [6.3, 6.1, 5.9], "rev-vdW-DF2": [6.7, 6.4, 6.2], "optB88-vdW": [3.1, 3.5, 3.8], "spread": [3.6, 2.9, 2.4]}, "at_250_C": "By r²SCAN+rVV10, on Ru(0001) the precursor binds by 3.2 eV and stays, and is assumed to be taken up at every collision, which is an upper limit, as any barrier on its way in is left out. On SiO₂ the precursor is taken up by reacting (O–H* + RuCpEt(CO)₂ → O–Ru(C₅H₅)(CO)₂* + C₂H₆), at very roughly 10^-2 s⁻¹. On SiO₂ the top is approximate, so the rate is rough. Its calculated uptake is at least tenfold faster on Ru(0001) by all 3 methods. It's over 1 s⁻¹ on both by optB88-vdW."}}